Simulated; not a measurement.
{"formula": "Pd2AgAl", "space_group": "P4/mmm", "property": "orbital make-up of the electronic states", "method": {"name": "r²SCAN, with Löwdin's projections of the states", "program": "our DFT code", "known_error": "In our tests on 61 crystals, our DFT code and VASP agreed within 0.05 eV on a centre and 1 point on a share nine times in ten, but another choice of orbitals often changes a share by 10 to 60% of itself, and typically moves a centre by 0.1 eV, or by 0.3 for an early metal's d and 0.7 for a metal's p."}, "notes": ["Our DFT code projects the states on free atoms' orbitals, made orthogonal by Löwdin's method, and our own script averages over energy, so counts and shares are approximate.", "A shell's centre is the mean energy of the middle 80% of its filled states, over all its element's atoms, and its marks are the means around their 10% and 90% points. Its count includes its share of the bonds, so a formally empty shell has one too.", "Energies are from the Fermi level, and states are counted down to −12 eV, or −17 for Al 3p. A shell may have gaps between its marks, so its centre is a mean and needn't be a level. Weight in a distant band can pull a mark far out, and the centre too.", "Densities of states are of both spins, and are converged to about 5%, except beside narrow peaks and in dips. Those at the Fermi level are averaged over about 0.1 eV, so beside a steep edge they take in its tail.", "The rest of the states lies in shells that aren't named, such as most elements' outer s, or in no orbital, as between the atoms. Most metals' empty p shells aren't projected on, so their neighbours' counts and shares take in part of that weight."], "values": {"filled_shells": {"Pd 4d": {"electrons_per_atom": 9.4, "centre_eV": -3.39, "lower_mark_eV": -5.4, "upper_mark_eV": -1.8}, "Ag 4d": {"electrons_per_atom": 9.9, "centre_eV": -4.45, "lower_mark_eV": -5.6, "upper_mark_eV": -2.6}, "Al 3p": {"electrons_per_atom": 2.1, "centre_eV": -4.29, "lower_mark_eV": -7.6, "upper_mark_eV": -0.6}}, "states_at_the_fermi_level_per_eV_per_atom": 0.28, "mean_states_per_eV_per_atom_in_ranges_from_the_fermi_level": {"−1.5 to 0 eV": 0.32, "−0.3 to 0 eV": 0.29, "0 to 0.3 eV": 0.28, "0 to 1.5 eV": 0.27}, "shares_at_the_fermi_level_percent": {"Pd 4d": 35, "Al 3p": 32, "Ag 4d": 4, "the rest": 29}, "states_at_the_fermi_level_per_eV_per_atom_of_its_element": {"Pd 4d": 0.2, "Ag 4d": 0.047, "Al 3p": 0.36}}, "structure": {"cell": {"a": 2.922, "c": 7.051}, "sites": [["Pd", "2g", 0, 0, 0.2832], ["Ag", "1c", 0.5, 0.5, 0], ["Al", "1d", 0.5, 0.5, 0.5]], "relaxed_in": "r²SCAN", "starting_structure": "a calculated one, made by putting other elements into a structure from the Materials Project or the Crystallography Open Database and relaxing it with the learned potential PET-OMat"}, "ground_state": {"method": "r²SCAN", "program": "our DFT code", "energy_above_hull_meV_per_atom": 2, "magnetic_order": "none"}, "notes_on_the_results": {"notes": ["Within 1.5 eV of the Fermi level the density of states, per eV and atom and averaged over about 0.1 eV, is highest (0.62) at the lower end of that range. Within 1.5 eV of the Fermi level it is lowest (0.24) at the upper end of that range."]}, "run_times": {"this_property": ["Our DFT code, r²SCAN single point with density of states (4 atoms, 720 k-points, 4,840-point k-mesh for the density of states): 12 s on 4 vCPUs (AMD EPYC)."]}}